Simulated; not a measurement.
{"formula": "Ti0.75Zr0.25O2", "space_group": "Pbca", "property": "random alloy", "of": {"alloy": "Ti1-xZrxO2", "x": 0.25}, "method": {"name": "r²SCAN on a special quasirandom cell of 120 atoms, at 0 K and without the entropy of mixing; the gap is HSE06's without spin–orbit coupling, self-consistent on one k-point, plus what a dense mesh adds in the end members, and with degenerate band edges averaged", "program": "The DFT code, and icet 4.0 for the arrangement", "known_error": "In our tests on 35 oxides of early transition metals to which it gave over 4 eV, HSE06's gap was always wider than the measured one, mostly an edge of absorption, by 1.0 eV on average; in 15 alloys, mostly of tetrahedral semiconductors, its bowing was 0.2 eV off on average."}, "notes": ["A point with no name holds a band edge of an end member, and in the alloy may lie on a valley's slope.", "The distances are means over each shared site's 6 nearest atoms.", "The formation energy is relative to ω-Ti (lower in r²SCAN than its usual form), ω-Zr (lower in r²SCAN than its usual form) and O₂ molecules.", "The TiO₂ on the hull lies 14 meV per atom below its usual form, which is in space group P4_2/mnm (COD 9001681).", "Coordinates of k are in the reciprocal axes of the conventional cell."], "structure": {"cell": {"a": 5.239, "b": 9.396, "c": 5.548}, "sites": [[{"Ti": 0.75, "Zr": 0.25}, "8c", 0.1391, 0.1296, 0.0914], ["O", "8c", 0.033, 0.7308, 0.1137], ["O", "8c", 0.1795, 0.5114, 0.3502]], "relaxed_in": "r²SCAN", "starting_structure": "one between the relaxed TiO2 and ZrO2, both begun in the structure of TiO2, which is a measured one from the Crystallography Open Database"}, "values": {"band_gap_eV": 4.13, "band_gap_with_spin_orbit_eV": 4.13, "gap_type": "direct", "valence_top_at": "Γ", "conduction_bottom_at": "Γ", "gaps_to_the_conduction_edge_at_other_points_eV": {"near k = (0.32, 0.04, 0)": 4.28}, "bowing_at_this_x_eV": 0.68, "end_members_gaps_in_this_structure_eV": {"TiO2": 3.87, "ZrO2": 5.44}, "mixing_energy_meV_per_atom": 18.3, "interaction_parameter_eV_per_shared_site": 0.293, "formation_energy_eV_per_atom": -3.393, "density_g_per_cm3": 4.41, "volume_Å3_per_atom": 11.38, "volume_above_vegards_law_percent": 0.3, "mean_nearest_neighbour_distances_Å": {"Ti–O": 1.97, "Zr–O": 2.08}}, "ground_state": {"method": "r²SCAN", "program": "dft", "energy_above_hull_meV_per_atom": 37}, "notes_on_the_results": {"notes": ["Among measured and predicted phases the hull is of TiO2 (I4_1/amd) and ZrO2 (P2_1/c), and lies 19 meV per atom below the end members in this structure, from which the mixing energy is taken.", "The structure is the supercell's average, in TiO2's symmetry, and the atoms lie up to 0.20 Å from its sites. A learned potential took the relaxation's first steps, and DFT finished it."]}, "run_times": {"this_property": ["r²SCAN single point, 2 runs (24 atoms): 13 s (150 k-points) and 14 s (36 k-points, spin-polarised) on 4 vCPUs (AMD EPYC).", "r²SCAN relaxation (24 atoms, 36 k-points, 6 steps): 9 s on 16 vCPUs (AMD EPYC).", "r²SCAN single point with band energies (24 atoms, 36 k-points, bands at 70 k-points): 9 s on 16 vCPUs (AMD EPYC).", "r²SCAN single point with band energies (24 atoms, 36 k-points, bands at 4 k-points): 7 s on 4 vCPUs (AMD EPYC).", "The learned potential PET-MAD, first guess at the structure, which DFT may not use (24 atoms): 14 s on 4 vCPUs (AMD EPYC).", "r²SCAN single point, 4 runs (24 atoms): from 15 s (40 k-points) to 23 s (36 k-points, spin-polarised) on 4 vCPUs (AMD EPYC), summing to 71 s.", "r²SCAN relaxation, 2 runs: 8 s (24 atoms, 36 k-points, 5 steps) and 73 s (120 atoms, 2×2×2 k-mesh, 6 steps) on 16 vCPUs (AMD EPYC).", "r²SCAN single point with band energies, 2 runs: 11 s (24 atoms, 36 k-points, bands at 66 k-points) and 19 s (120 atoms, 1 k-point, bands at 3 k-points) on 16 vCPUs (AMD EPYC).", "r²SCAN single point with band energies, 3 runs (24 atoms): from 7 s (5 k-points, bands at 2 k-points) to 13 s (36 k-points, bands at 4 k-points) on 4 vCPUs (AMD EPYC), summing to 27 s.", "The learned potential PET-MAD, relaxations of the shaken end members, with the choice of their supercell (120 atoms): 62 s on 4 vCPUs (AMD EPYC).", "HSE06 single point with band energies, 4 runs (24 atoms, bands at 2 k-points): from 16 s (18 k-points) to 33 s (54 k-points) on 16 vCPUs (AMD EPYC), summing to 99 s.", "icet and the learned potential PET-MAD, search for a special quasirandom structure, and its relaxation to start DFT from (120 atoms): 86 s on 4 vCPUs (AMD EPYC).", "r²SCAN+SOC single point with band energies, 2 runs (24 atoms, 5 k-points, bands at 2 k-points): 16 to 18 s each on 4 vCPUs (AMD EPYC).", "HSE06 single point with unfolded bands (120 atoms, 1 k-point, bands at 2 k-points): 21 min on 16 vCPUs (AMD EPYC).", "Together these used 7.1 vCPU-hours.", "Its runs, timed or not, include those on its pure end members."]}}